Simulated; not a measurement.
{"formula": "Ti2CoRhBi2", "space_group": "Pm", "property": "refractive index and optical absorption", "method": {"name": "r²SCAN by independent particles, moved to HSE06's gap, without excitons, local fields, phonons or spin–orbit coupling", "program": "dft", "known_error": "In our tests on 54 crystals with direct gaps over 1.2 eV, it missed the refractive index measured below the gap by 3% on average, while Abbe numbers were about a quarter too high, and absorption near the edge was often only half the measured."}, "notes": ["If p, d or f levels of Bi form a band edge, spin–orbit coupling mixes them, which can brighten a weak or forbidden transition, though not one that parity forbids.", "The onsets share the error of HSE06's gap. In our tests on eight compounds of Cr, Fe, Co or Ni without moments, HSE06's gap was always wider than the measured one, by 0.5 to 2.3 eV, about as much as it lay above plain r²SCAN's.", "The remaining notes are on the crystal's structure and ground state.", "r²SCAN puts the magnetic metals Cr, Fe and Co too low in energy beside many of their compounds, so one that has been made can seem unstable, most of all where that element is among its competing phases."], "caution": "Some of these results are doubtful; see the notes after them.", "values": {"refractive_index_at_long_wavelengths": 4.42, "electronic_permittivity": 19.6, "refractive_index_at_589_nm": 6.89, "refractive_index_at_589_nm_by_polarisation": {"nearly perpendicular to the ab plane": 6.62, "along b": 6.96, "at 9° from a": 7.08}, "birefringence_at_long_wavelengths": 0.032, "birefringence_at_589_nm": 0.468, "abbe_number": null, "onset_of_direct_absorption_at_1_per_μm_eV": 1.54, "onset_above_band_gap_eV": 0.6, "onset_of_direct_absorption_at_10_per_μm_eV": 1.84, "direct_absorption_at_589_nm_per_μm": 58, "efficiency_of_an_ideal_solar_cell_0.5_μm_thick_by_direct_absorption_percent": 17.1}, "structure": {"cell": {"a": 7.491, "b": 4.314, "c": 14.355, "beta": 99.86}, "sites": [["Ti", "1a", 0, 0, 0], ["Ti", "1a", 0.2445, 0, 0.7494], ["Ti", "1a", 0.4931, 0, 0.4921], ["Ti", "1a", 0.7522, 0, 0.2503], ["Ti", "1b", 0.245, 0.5, 0.2503], ["Ti", "1b", 0.493, 0.5, 0.9996], ["Ti", "1b", 0.7464, 0.5, 0.7482], ["Ti", "1b", 0.9956, 0.5, 0.4913], ["Co", "1a", 0.0605, 0, 0.1883], ["Co", "1a", 0.3059, 0, 0.9374], ["Co", "1a", 0.81, 0, 0.4307], ["Co", "1b", 0.306, 0.5, 0.4305], ["Rh", "1a", 0.5578, 0, 0.6844], ["Rh", "1b", 0.0579, 0.5, 0.6856], ["Rh", "1b", 0.5604, 0.5, 0.1867], ["Rh", "1b", 0.8104, 0.5, 0.9371], ["Bi", "1a", 0.1223, 0, 0.3717], ["Bi", "1a", 0.3617, 0, 0.1216], ["Bi", "1a", 0.6105, 0, 0.8753], ["Bi", "1a", 0.868, 0, 0.6137], ["Bi", "1b", 0.131, 0.5, 0.8765], ["Bi", "1b", 0.367, 0.5, 0.6139], ["Bi", "1b", 0.6229, 0.5, 0.3768], ["Bi", "1b", 0.8832, 0.5, 0.1278]], "relaxed_in": "r²SCAN", "starting_structure": "a calculated one from the Open Quantum Materials Database"}, "ground_state": {"method": "r²SCAN", "program": "dft", "energy_above_hull_meV_per_atom": 10, "magnetic_order": "none"}, "notes_on_the_results": {"notes": ["Every transition is moved up by 0.20 eV, which makes the least direct gap 1.04 eV, as in HSE06. The band gap in HSE06 is 0.94 eV, and without phonons nothing is absorbed between the two.", "The transition across r²SCAN's least direct gap, at Γ, is forbidden or nearly so: its Kane energy 2|p|²/m is under 0.01 eV. The first transition at that point whose mean Kane energy is 1 eV or more lies 0.94 eV higher.", "Direct absorption that is under 1 per μm, but can still matter in a thick piece, begins at the least direct gap of 1.04 eV.", "The polarisations' onsets lie close together: their spread, from where one reaches 1 per μm to where all do, is 0.02 eV.", "Up to 8 eV, the mean ε₂, smoothed by 0.1 eV, has peaks of 42 at 2.3 eV and 22 at 3.6 eV.", "Light of 589 nm lies above the direct gap, so the index there is the real part of a complex one, which we haven't tested and which can change fast with the wavelength. The mean index doesn't rise from 656 nm to 486, where it is 6.83 and 4.12, so it has no Abbe number.", "Sunlight (AM1.5G) offers 51.5 mA/cm² above the band gap of 0.94 eV, of which a film 500 nm thick on a mirror, with no reflection at its front, absorbs 29.1 by direct transitions. With only the radiative loss of a perfect absorber with that gap, a film's efficiency would be 17.1%.", "Spin–orbit coupling, which is left out, narrows the least direct gap by 0.05 eV, and may move the onsets by as much.", "The remaining notes are on the crystal's structure and ground state.", "The ground state's band edges weren't searched for again with spin–orbit coupling, so its gap with that may be too wide.", "Spin–orbit coupling narrows the gap in r²SCAN little, if at all. In our tests on such compounds of Pb, Bi or Po, that gap was typically 20 to 30% narrower than HSE06's, which may itself be too wide."]}, "run_times": {"this_property": ["HSE06 single point with band energies (24 atoms, 40 k-points, bands at 4 k-points): 83 s on 32 vCPUs (AMD EPYC).", "r²SCAN single point with independent-particle optics (24 atoms, 64 k-points, 345 bands, k·p interpolation between the k-points): 2.3 min on 16 vCPUs (AMD EPYC).", "r²SCAN single point with independent-particle optics (24 atoms, 64 k-points, 1 k-point for the optics, 114 empty bands): 79 s on 16 vCPUs (AMD EPYC).", "Together these used 1.7 vCPU-hours."]}}